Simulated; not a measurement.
{"formula": "Rb2LiTiF6", "space_group": "Immm", "property": "phonon spectrum", "method": {"name": "harmonic phonons by finite displacements in r²SCAN+U", "program": "Our DFT code for the forces and phonopy 4.13 for the interpolation, with our own scripts for the force constants and sums", "known_error": "In our tests of r²SCAN, 11 of 136 crystals with a measured structure had an imaginary mode, and in 7 crystals whose lowest mode was at 20i to 73i cm⁻¹, VASP's lay within 9 cm⁻¹ of it."}, "notes": ["The force constants are from frozen waves at 5 distinct wavevectors, on a superlattice that is at least 11 Å across.", "The LO–TO splitting is from Born charges and ε∞ found by perturbation theory in our DFT code with PBEsol+U, on the crystal as relaxed in PBEsol+U, with a U of 4 eV on Ti, so the longitudinal modes and the highest frequency are less sure than the rest.", "The optical frequencies at Γ are without the shift of the longitudinal modes.", "The zone's boundary is listed only where a wave doubles the cell.", "The dispersion's lines are in the reciprocal axes of the conventional cell, and run from Γ up to the wave that doubles the primitive cell. A point with * is interpolated, which is least sure for the lowest branches, and can make a real mode imaginary. At ζ = 0 the longitudinal modes have their shift for that direction. A mode with * that lies below the lowest calculated one may be the interpolation's own error.", "A negative frequency is an imaginary one.", "Wavevectors q are in the reciprocal axes of the conventional cell.", "The remaining notes are on the crystal's structure and ground state.", "In our tests on five chlorides and bromides, the gap in r²SCAN with a U was up to 1.5 eV too narrow. We have tested no fluoride, whose gap may be several eV too narrow.", "r²SCAN+U can choose the wrong magnetic order, or give one to a crystal that really has none.", "A U can give moments to a compound with one d electron that really has none, as it does the metal SrVO₃, and VO₂, whose ions really pair.", "With a U, an order of the d orbitals can distort a crystal far more than it really does."], "caution": "Some of these results are doubtful; see the notes after them.", "values": {"has_imaginary_modes": true, "most_imaginary_frequency_cm-1": -223, "most_imaginary_at": "q = (0, 1/2, 1/2)", "highest_frequency_cm-1": 560, "optical_frequencies_at_gamma_cm-1": [-158, 102, 104, 107, 124, 126, 130, 133, 133, 134, 186, 190, 201, 214, 217, 221, 233, 255, 269, 271, 274, 279, 356, 456, 472, 490, 506], "highest_longitudinal_frequency_at_gamma_cm-1": 560, "frequencies_at_zone_boundary_cm-1": {"q = (0, 1/2, 1/2)": [-223, 60, 62, 77, 84, 99, 101, 132, 132, 146, 146, 154, 156, 183, 202, 212, 212, 220, 230, 259, 260, 263, 298, 329, 351, 390, 436, 436, 494, 556], "q = (1/2, 0, 1/2)": [-223, 62, 63, 84, 84, 100, 102, 130, 134, 144, 147, 153, 155, 177, 202, 213, 215, 232, 233, 255, 259, 259, 296, 330, 344, 391, 429, 461, 494, 541], "q = (0, 0, 1)": [-204, 69, 70, 85, 89, 94, 125, 130, 132, 133, 133, 168, 174, 181, 193, 200, 209, 220, 223, 223, 246, 261, 267, 292, 293, 424, 477, 495, 496, 496], "q = (1/2, 1/2, 0)": [69, 73, 82, 89, 91, 93, 125, 132, 133, 135, 170, 173, 178, 188, 198, 209, 212, 242, 245, 247, 247, 265, 268, 269, 296, 399, 462, 482, 490, 522]}, "dispersion_cm-1": {"(ζ, 0, 0)": {"ζ = 0": [-158, 0, 0, 0, 102, 104, 107, 124, 126, 130, 133, 134, 153, 186, 197, 201, 217, 221, 233, 242, 255, 271, 274, 279, 356, 356, 456, 490, 506, 537], "ζ = 1/2*": [-223, 46, 73, 87, 98, 98, 107, 129, 138, 140, 144, 147, 153, 179, 205, 208, 209, 242, 243, 254, 255, 268, 278, 319, 330, 384, 461, 468, 495, 531], "ζ = 7/12*": [-223, 52, 78, 87, 96, 101, 103, 129, 140, 142, 147, 150, 158, 178, 203, 205, 206, 239, 246, 250, 257, 266, 282, 309, 321, 390, 465, 473, 494, 524], "ζ = 1": [-204, 69, 70, 85, 89, 94, 125, 130, 132, 133, 133, 168, 174, 181, 193, 200, 209, 220, 223, 223, 246, 261, 267, 292, 293, 424, 477, 495, 496, 496]}, "(0, ζ, 0)": {"ζ = 0": [-158, 0, 0, 0, 102, 104, 107, 124, 126, 133, 133, 134, 150, 186, 190, 201, 214, 221, 233, 247, 255, 269, 271, 279, 356, 357, 456, 472, 506, 560], "ζ = 1/2*": [-223, 44, 75, 83, 93, 96, 106, 127, 138, 138, 148, 149, 152, 188, 194, 199, 220, 226, 242, 250, 262, 275, 282, 325, 331, 383, 437, 469, 495, 550], "ζ = 7/12*": [-224, 51, 76, 87, 91, 99, 104, 128, 139, 140, 147, 153, 158, 189, 189, 198, 217, 224, 246, 252, 256, 274, 286, 316, 320, 389, 442, 474, 494, 543], "ζ = 1": [-204, 69, 70, 85, 89, 94, 125, 130, 132, 133, 133, 168, 174, 181, 193, 200, 209, 220, 223, 223, 246, 261, 267, 292, 293, 424, 477, 495, 496, 496]}, "(0, 0, ζ)": {"ζ = 0": [-158, 0, 0, 0, 102, 104, 107, 124, 126, 130, 133, 133, 155, 186, 190, 201, 214, 217, 233, 254, 255, 269, 271, 274, 353, 356, 472, 490, 506, 525], "ζ = 1/2*": [-182, 54, 55, 76, 89, 91, 101, 128, 129, 131, 142, 148, 153, 188, 194, 205, 209, 217, 230, 245, 252, 265, 271, 283, 318, 394, 474, 492, 494, 517], "ζ = 1": [-204, 69, 70, 85, 89, 94, 125, 130, 132, 133, 133, 168, 174, 181, 193, 200, 209, 220, 223, 223, 246, 261, 267, 292, 293, 424, 477, 495, 496, 496]}}, "density_of_states": {"bin_width_cm-1": 40, "percent_of_modes": [1, 6, 13, 18, 9, 12, 14, 5, 3, 3, 1, 4, 6, 3], "percent_imaginary": 3.2}, "mean_frequency_cm-1": null, "zero_point_energy_meV_per_atom": null, "vibrational_entropy_J_per_K_mol_atoms": null, "isochoric_heat_capacity_J_per_K_mol_atoms": null}, "structure": {"cell": {"a": 5.781, "b": 5.873, "c": 8.274}, "sites": [["Rb", "4i", 0, 0, 0.2517], ["Li", "2b", 0, 0.5, 0.5], ["Ti", "2d", 0.5, 0, 0.5], ["F", "4j", 0.5, 0, 0.2559], ["F", "8n", 0.237, 0.2573, 0]], "relaxed_in": "r²SCAN+U (U = 1.4 eV on Ti)", "starting_structure": "a calculated one from the Materials Project"}, "ground_state": {"method": "r²SCAN+U", "program": "our DFT code", "energy_above_hull_meV_per_atom": 0, "magnetic_order": "ferromagnetic", "kind_of_order_is_decided_in_this_method": false}, "notes_on_the_results": {"notes": ["There are imaginary modes at 4 of the 5 wavevectors that were calculated. The lowest calculated mode is 223i cm⁻¹ at q = (0, 1/2, 1/2). It has 69% of its kinetic energy on F and 31% on Li. Li moves furthest. So the crystal would distort at 0 K, unless zero-point motion prevents it. Heat can make such a structure stable, which harmonic phonons can't show.", "The sums over the modes don't count as values, since they need every mode to be real. With every imaginary mode, which is 3.2% of all, taken as a real one of the same size, the sums over the zone give a mean frequency of 227 cm⁻¹, a zero-point energy of 42.2 meV per atom, and at 298 K an entropy of 28.4 and a heat capacity of 22.1 J/(K·mol of atoms).", "The forces are those of its calculated ferromagnetic order at 0 K.", "Its d or f orbitals are ordered, and how its modes split depends on which of their states the search found.", "The remaining notes are on the crystal's structure and ground state.", "The crystal's structure is within 0.1 Å of space group Fm-3m.", "The crystal's relaxation began in space group Fm-3m with 10 atoms in the primitive cell, and didn't keep that symmetry.", "The magnetic order is undecided, since the lowest states are too close to rank with confidence.", "The gap depends on the order: in r²SCAN+U and on the same k-points, another state, with opposed spins and no net moment, has a gap that is 0.07 eV wider."]}, "run_times": {"this_property": ["Our DFT code, r²SCAN+U single point (10 atoms, 6×6×6 k-mesh, spin-polarised): 36 s on 4 vCPUs (Intel Xeon).", "Our DFT code, r²SCAN+U single point, 48 runs (spin-polarised): from 18 s (10 atoms, 6×6×6 k-mesh) to 2.2 min (20 atoms, 108 k-points) on 16 vCPUs, summing to 56 min.", "Our DFT code, PBEsol+U single point, 4 runs (10 atoms, spin-polarised): from 7 s (48 k-points, light settings) to 12 s (4×4×4 k-mesh) on 4 vCPUs (Intel Xeon), summing to 35 s.", "Our DFT code, PBEsol+U search for the lowest filling of the orbitals, 2 runs (10 atoms, 16 k-points, spin-polarised, light settings): 4 to 24 s each on 4 vCPUs (Intel Xeon).", "Our DFT code, PBEsol+U relaxation (10 atoms, 4×4×4 k-mesh, spin-polarised, 7 steps): 23 s on 4 vCPUs (Intel Xeon).", "Our DFT code, PBEsol+U relaxation (10 atoms, 300 k-points, spin-polarised, 2 steps): 10 s on 16 vCPUs (Intel Xeon).", "Our DFT code, PBEsol+U single point with band energies (10 atoms, 300 k-points, bands at 92 k-points, spin-polarised): 10 s on 16 vCPUs (Intel Xeon).", "Our DFT code, PBEsol+U single point with band energies, 2 runs (10 atoms, 300 k-points, spin-polarised): 18 s (bands at 8 k-points) and 19 s (bands at 23 k-points) on 4 vCPUs (Intel Xeon).", "Our DFT code, PBEsol+U DFPT permittivity and Born charges with their ground state (10 atoms, 4×4×4 k-mesh, further k-points of its own for the field's response, spin-polarised): 28 s on 16 vCPUs (Intel Xeon).", "phonopy, phonon spectrum and thermal properties from given force constants (10 atoms): 4 s on 4 vCPUs (AMD EPYC).", "phonopy, phonon density of states from given force constants (10 atoms): 3 s on 4 vCPUs (AMD EPYC).", "phonopy, phonon dispersion from given force constants (10 atoms): 2 s on 4 vCPUs (AMD EPYC).", "Together these used 15 vCPU-hours."]}}